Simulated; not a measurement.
{"formula": "SrI2·6H2O", "space_group": "P321", "property": "refractive index and optical absorption", "method": {"name": "r²SCAN+rVV10 by independent particles, moved to HSE06's gap, without excitons, local fields, phonons or spin–orbit coupling", "program": "dft", "known_error": "In our tests on 54 crystals with direct gaps over 1.2 eV, it missed the refractive index measured below the gap by 3% on average, while Abbe numbers were about a quarter too high, and absorption near the edge was often only half the measured."}, "notes": ["Local fields would lower the index and the absorption most for light polarised perpendicular to its chains. If p, d or f levels of I form a band edge, spin–orbit coupling mixes them, which can shrink the spread between polarisations.", "The remaining notes are on the crystal's structure and ground state.", "The gap in r²SCAN+rVV10 is typically 20 to 30% too narrow, by our tests.", "With spin–orbit coupling a gap in r²SCAN+rVV10 is usually too narrow, so it needn't be nearer the real one than the gap without."], "caution": "Some of these results are doubtful; see the notes after them.", "structure": {"cell": {"a": 8.522, "c": 4.193}, "sites": [["Sr", "1a", 0, 0, 0], ["O", "3e", 0.2986, 0, 0], ["O", "3f", 0.7989, 0, 0.5], ["H", "6g", 0.0912, 0.4136, 0.909], ["H", "6g", 0.1035, 0.7801, 0.4775], ["I", "2d", "1/3", "2/3", 0.5472]], "relaxed_in": "r²SCAN+rVV10", "starting_structure": "a guess, made by putting other elements into another crystal's structure, and relaxing or resizing it with learned potentials"}, "values": {"refractive_index_at_long_wavelengths": 1.68, "electronic_permittivity": 2.82, "refractive_index_at_589_nm": 1.71, "refractive_index_at_589_nm_by_polarisation": {"across c": 1.73, "along c": 1.67}, "birefringence_at_long_wavelengths": 0.052, "birefringence_at_589_nm": 0.053, "abbe_number": 33, "onset_of_direct_absorption_at_1_per_μm_eV": 4.64, "onset_above_band_gap_eV": 0.15, "onset_of_direct_absorption_at_10_per_μm_eV": 6.07, "direct_absorption_at_589_nm_per_μm": 0, "efficiency_of_an_ideal_solar_cell_0.5_μm_thick_by_direct_absorption_percent": 0.0}, "measured": ["Measured: refractive index 1.632 (powder, at 589 nm, along c, grain immersion in white light).", "Measured: refractive index 1.649 (powder, at 589 nm, in the basal plane, grain immersion in white light)."], "ground_state": {"method": "r²SCAN+rVV10", "program": "dft", "energy_above_hull_meV_per_atom": 0, "magnetic_order": "none"}, "notes_on_the_results": {"notes": ["Every transition is moved up by 0.67 eV, which makes the least direct gap 4.49 eV, as in HSE06. That is also its band gap.", "The transition across r²SCAN+rVV10's least direct gap, at Γ, is allowed: its Kane energy 2|p|²/m is 1.43 eV, as a mean over polarisations (0.00 across c and 4.3 along c).", "Some polarisation reaches 1 per μm at 4.51 eV, and at 5.55 eV all of them do, a spread of 1.04 eV. By axis, it is first reached at 5.55 eV across c and 4.51 eV along c.", "Up to 11 eV, the mean ε₂, smoothed by 0.1 eV, has peaks of 5.6 at 7.5 eV and 3.2 at 9.1 eV.", "Spin–orbit coupling, which is left out, narrows the least direct gap by 0.12 eV, and may move the onsets by as much.", "The onsets share the error of HSE06's gap. In our tests on crystals other than halides to which it gave 4 to 6 eV, HSE06 missed 14 measured band gaps by 0.4 eV on average, nearly always too narrow, and 28 edges of absorption by as much, either way."]}, "run_times": {"this_property": ["HSE06 single point with band energies (21 atoms, 36 k-points, bands at 1 k-point): 13 s on 16 vCPUs (AMD EPYC).", "r²SCAN+rVV10 single point with independent-particle optics (21 atoms, 84 k-points, 110 bands, k·p interpolation between the k-points): 35 s on 4 vCPUs (AMD EPYC).", "r²SCAN+rVV10 single point with independent-particle optics (21 atoms, 84 k-points, 1 k-point for the optics, 40 empty bands): 21 s on 4 vCPUs (AMD EPYC).", "Together these used 7.2 vCPU-minutes."]}}